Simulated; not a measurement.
{"step": "Ti(N(CH3)2)(NH2)(Cp)* → Ti(NH2)(Cp)* + N(CH3)2*", "abbreviations": {"Cp": "cyclopentadienyl, C5H5"}, "face": "TiN(100)", "about": "Part of a network of reactions for the thermal atomic layer deposition of TiN on itself. The slab was cut from the crystal at rev-vdW-DF2's lattice (a = 4.230 Å), and is 6.4 Å thick, with its lowest 50% of atoms held and N and Ti outermost. In rev-vdW-DF2 it had the lowest surface energy of 6 endings with the film's own formula, of 6 low-index faces that aren't polar, each in its smallest cell. In rev-vdW-DF2's tests of this slab with Cl, CO and an adatom, a finer k-mesh than the energies' moved an energy of adsorption by up to 0.03 eV (1.4%), a wider cell (where the site was the same) by 0.010 eV (0.5%), and more held layers by 0.12 eV (6.2%), where the percentages are of those energies' mean size. Its low work function can bring the program's warning of density in the vacuum, but 7.5 Å more vacuum moved the energies of NH₃, NH₂ and Br by under 0.001 eV (0.1% of their binding). Vibrations are taken on a rigid slab, so by the reduced mass the stretch of a bond to one of its N, other than H's, can be a quarter or more too low.", "method": "Plane-wave PAW DFT in our DFT code. rev-vdW-DF2 made the structures and vibrations, from starts that learned potentials proposed, and r²SCAN+rVV10, optB88-vdW and RPBE are single points on those structures. optB88-vdW is close kin to rev-vdW-DF2, so their agreement shows little, and RPBE has no dispersion, so it binds large fragments too weakly. A star marks what is adsorbed. Each fragment is alone in its cell on a clean face, where a film that grows is crowded and rough. Energies are electronic, with no zero-point energy unless they say so. The slab is Ti60N60, with its lowest 60 atoms held, in a cell of 1.34 nm² by 25 Å, with a dipole correction. Its k-mesh is 2×2 shifted for structures and 2×2 shifted for energies, which are extrapolated from a Gaussian smearing of 0.2 eV. Each energy had a search for lower electronic states. rev-vdW-DF2's also tested for a magnet, and the other methods have spin only where it found one. Wavenumbers are with the slab held still, so by the reduced mass the stretch of a bond to one of its atoms is too low, by up to about half where that atom is much the lighter. Reactants and products are each at their lowest found, and apart, from runs that aren't among those timed here. Atoms count as bonded within 1.22 times the sum of their covalent radii plus 0.1 Å, and hollows of different stacking aren't told apart.", "search": "The learned potential PET-MAD began 18 scans and 40 guesses with the bonds half made, and refined the lowest, which it also tried at 24 other places. Another learned potential climbed from 32 copies of the lowest tops. DFT tried 2 of the lowest paths, and a lower one may exist. Moves between sites and conformers are taken to be faster than the step. One calculator jumped between all these structures, which is the likely cause of any warning on its trajectory's energy.", "known_errors": ["Against 15 barriers of small molecules on Ru, Rh, Ir and NiAl, derived from measurements (three are those of functionals that match molecular beams, one of them RPBE), the mean absolute error was 0.41 eV (46% of the mean size) in rev-vdW-DF2, 0.50 (55%) in r²SCAN+rVV10, 0.35 (39%) in optB88-vdW and 0.16 (18%) in RPBE. On average rev-vdW-DF2 put the 7 from the gas 0.56 eV (77%) too low, the 5 splittings on the surface 0.29 eV (31%) too low and the 3 recombinations 0.28 eV (22%) too high. In rev-vdW-DF2, 29 differences between them of over 0.2 eV (0.87 on average) were 58% off, and 86% had the right sign. So rev-vdW-DF2 missed our pass mark (0.2 eV and 25%, with differences under 50% off and 85% right in sign). RPBE met it. Trends between faces are barely tested. No measured case had a halogen, a precursor or a large ligand, or was on Mo or a silicide.", "In all 26 whole reactions that were checked against tabulated enthalpies (of metal halides, carbonyls and RuO₄), all four methods put the way from the gaseous precursor to the film too far uphill, by a mean 1.6 to 1.9 eV a molecule (47% to 57% of the mean size). Their spread doesn't show this error, and how it's shared among the steps is unknown.", "A random 162 steps were searched again on PET-MAD alone, about three times as hard and from another seed. In rev-vdW-DF2 its top was over 0.1 eV lower (about 14% of a typical barrier) in 24, and that much higher in 11. Only 10 of the lower ones were converged saddles that lead to the products, and those were at most 0.5 eV lower.", "As a test of the program alone, VASP made r²SCAN+rVV10 single points on the same structures for 1099 steps of smaller fragments without spin. Its barriers differed from our DFT code's by a mean 0.004 eV (0.6% of their mean size), and by at most 0.03."], "outcome": "The top is a saddle that was converged on DFT's forces, with a negative curvature along its mode. DFT relaxations from its two sides gave the structures before and after it. Those could stop at 0.05 eV/Å, so either may be a shelf and no true minimum.", "top_above_the_reactants_eV": {"rev-vdW-DF2": 1.55, "r²SCAN+rVV10": 1.45, "optB88-vdW": 1.52, "RPBE": 1.4, "range": "0.15 eV, 10% of their mean size (0.10 eV without RPBE)"}, "reaction_energy_eV": {"rev-vdW-DF2": 1.01, "r²SCAN+rVV10": 0.95, "optB88-vdW": 0.99, "RPBE": 0.6, "range": "0.41 eV, 46% of their mean size (0.06 eV without RPBE)", "signs": "agree"}, "rates": {"about": "By transition-state theory, at kT/h over the highest in free energy of the top and the two sides, with no tunnelling, diffusion or count of equivalent paths. Where two fragments meet, a constant is per site, and is to be multiplied by both coverages. The adsorbate's atoms vibrate harmonically on a rigid slab, with imaginary modes and those under 50 cm⁻¹ raised to that, which understates the entropy of what is loosely bound.", "°C": [200, 300, 400], "forward": {"rev-vdW-DF2_zero_point_change_to_the_top_eV": -0.06, "rev-vdW-DF2_prefactor_over_the_top_at_300_°C_per_s": "8.9e+12", "log10_rate_constant_per_s": {"rev-vdW-DF2": [-3.0, -0.2, 1.8], "r²SCAN+rVV10": [-2.0, 0.7, 2.5], "optB88-vdW": [-2.7, 0.1, 2.0], "RPBE": [-1.4, 1.1, 2.9], "range": [1.6, 1.3, 1.1], "range_without_RPBE": [1.0, 0.9, 0.7]}}, "backward": {"rev-vdW-DF2_zero_point_change_to_the_top_eV": 0.02, "rev-vdW-DF2_prefactor_over_the_top_at_300_°C_per_s": "3.6e+11", "log10_rate_constant_per_s": {"rev-vdW-DF2": [5.7, 6.7, 7.4], "r²SCAN+rVV10": [6.0, 6.9, 7.6], "optB88-vdW": [5.7, 6.7, 7.4], "RPBE": [2.8, 4.3, 5.4], "range": [3.2, 2.6, 2.2], "range_without_RPBE": [0.3, 0.2, 0.2]}}}, "in_rev-vdW-DF2": {"apart": {"Ti(N(CH3)2)(NH2)(Cp)*": "Ti to 1 N and 4 Ti; N to 1 Ti (×2)", "Ti(NH2)(Cp)*": "Ti to 1 N and 4 Ti; N to 1 Ti", "N(CH3)2*": "N to 1 Ti"}, "along_the_path": {"before": {"eV_against_the_top_on_the_structures_mesh": -1.55, "parting_Ti1–N6_Å": 2.12, "bonded": "Ti to 1 N and 4 Ti; N to 1 Ti (×2)"}, "top": {"eV_against_the_top_on_the_structures_mesh": 0.0, "parting_Ti1–N6_Å": 3.1, "bonded": "Ti to 1 N and 4 Ti; N to 2 Ti; N to 1 Ti"}, "after": {"eV_against_the_top_on_the_structures_mesh": -0.62, "parting_Ti1–N6_Å": 4.76, "bonded": "Ti to 1 N and 4 Ti; N to 1 Ti (×2)"}}, "at_the_top": {"bonds_to_the_slab_Å": {"Ti1–N(s)": [1.98], "Ti1–Ti(s)": [2.88, 2.92, 3.08, 3.15], "N6–Ti(s)": [2.36, 2.55], "N21–Ti(s)": [2.19]}, "own_bonds_Å": {"C2–N6": 1.46, "N6–C7": 1.46, "Ti1–C11": 2.35, "Ti1–C13": 2.39, "C11–C13": 1.42, "Ti1–C15": 2.39, "C13–C15": 1.42, "Ti1–C17": 2.35, "C15–C17": 1.42, "Ti1–C19": 2.33, "C11–C19": 1.43, "C17–C19": 1.43, "Ti1–N21": 2.06}, "bader_charge_e": -0.38, "bader_charges_e": {"Ti1": 1.46, "C2": 0.33, "N6": -1.1, "C7": 0.33, "C11": -0.15, "C13": -0.14, "C15": -0.13, "C17": -0.17, "C19": -0.24, "N21": -1.26}, "work_function_eV": {"clean": 3.18, "with_it": 3.1}, "d_band_centre_of_the_bonded_atoms_when_clean_eV": 0.79, "moment_of_the_cell_μB": 1.04, "largest_move_of_a_slab_atom_Å": 0.22, "wavenumbers_cm-1": "167i 53 78 92 105 114 134 140 189 204 220 231 242 288 295 320 334 365 390 462 497 512 593 595 597 636 755 764 795 818 825 869 892 893 983 994 1010 1037 1050 1063 1098 1107 1112 1169 1233 1339 1350 1362 1383 1406 1410 1412 1422 1434 1448 1484 2802 2826 2841 2869 2951 2955 3022 3119 3132 3143 3147 3368 3444", "structure_Å": "Ti1 0.00 0.00 2.02; C2 3.27 -1.91 2.79; H3 2.76 -1.88 3.77; H4 4.36 -2.04 3.02; H5 2.93 -2.82 2.27; N6 3.02 -0.72 1.99; C7 3.43 0.42 2.80; H8 3.33 1.36 2.23; H9 4.50 0.33 3.11; H10 2.85 0.53 3.75; C11 -0.17 -1.94 3.34; H12 0.50 -2.78 3.17; C13 0.03 -0.86 4.24; H14 0.91 -0.71 4.87; C15 -1.08 0.01 4.15; H16 -1.20 0.94 4.70; C17 -1.98 -0.51 3.19; H18 -2.94 -0.09 2.91; C19 -1.42 -1.73 2.68; H20 -1.94 -2.47 2.07; N21 0.72 1.92 2.17; H22 0.03 2.65 2.39; H23 1.55 2.09 2.74; Ti(s) -2.05 1.13 -0.10; Ti(s) 0.93 1.88 -0.01; Ti(s) -1.27 -1.85 -0.08; Ti(s) 1.77 -1.07 0.02; N(s) -0.15 0.01 0.05; Ti(s) 4.50 -0.37 -0.05"}}, "notes": ["Whatever has over nine atoms other than H is in a wider cell than the rest. Each energy is taken against its own cell's clean slab."], "run_times": ["a search for a fragment's poses with the learned potential PET-MAD (143 atoms): 1,071 s on 16 vCPUs (AMD EPYC).", "a search for a step's saddles with the learned potential PET-MAD (143 atoms): 2,468 s on 16 vCPUs (AMD EPYC).", "rev-vdW-DF2 search for a saddle and its ends in our DFT code, with the learned potential PET-MAD choosing the steps (143 atoms): 4,760 s on 16 vCPUs (Intel Xeon).", "rev-vdW-DF2 relaxation of a slab in our DFT code (120 atoms): 53 s on 16 vCPUs (AMD EPYC).", "rev-vdW-DF2 single point on a slab in our DFT code, with a search for lower electronic states, 3 runs (120 to 143 atoms): 85 to 949 s each on 16 vCPUs (AMD EPYC, Intel Xeon).", "r²SCAN+rVV10 single point on a slab in our DFT code, with a search for lower electronic states, 2 runs (120 to 143 atoms): 297 to 850 s each on 16 vCPUs (Intel Xeon).", "optB88-vdW single point on a slab in our DFT code, with a search for lower electronic states, 2 runs (120 to 143 atoms): 63 to 393 s each on 16 vCPUs (AMD EPYC).", "RPBE single point on a slab in our DFT code, with a search for lower electronic states, 2 runs (120 to 143 atoms): 45 to 525 s each on 16 vCPUs (Intel Xeon).", "searches for saddles and their ends with a learned potential, and not DFT (143 atoms): 36 s on one shared H100.", "rev-vdW-DF2 force constants of an adsorbate by finite differences in our DFT code, 4 runs (143 atoms): 1,456 to 2,526 s each on 16 vCPUs (AMD EPYC, Intel Xeon)."]}